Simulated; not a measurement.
{"formula": "NbPt7", "space_group": "C2/m", "property": "plasma frequency and Fermi velocity", "method": {"name": "r²SCAN", "program": "The DFT code and BoltzTraP2 26.3.1", "known_error": "In our tests on 28 metals, its plasma frequencies missed the measured ones by 13% in the median and were mostly too high, most of all in the magnets Fe and FeSn, at 1.7 and 2.6 times the measured."}, "notes": ["BoltzTraP2 interpolated the bands from 3727 irreducible k-points. The sums over the Fermi surface are at 300 K, without spin–orbit coupling. The plasma frequency is Drude's, unscreened. All electrons are taken to have one mean free path λ, which isn't calculated. Correlations that make electrons heavier are left out."], "values": {"plasma_frequency_eV": 3.73, "rms_fermi_velocity_1e5_m_per_s": 3.48, "resistivity_times_mean_free_path_1e-16_ohm_m2": 13.6, "lowest_plasma_frequency_eV": 3.32, "highest_plasma_frequency_eV": 4.07, "resistivity_times_mean_free_path_along_best_axis_1e-16_ohm_m2": 11.8, "resistivity_times_mean_free_path_along_worst_axis_1e-16_ohm_m2": 17.6}, "structure": {"cell": {"a": 8.905, "b": 3.916, "c": 7.956, "beta": 116.86}, "sites": [["Nb", "2a", 0, 0, 0], ["Pt", "2c", 0, 0, 0.5], ["Pt", "4i", 0.2502, 0, 0.8758], ["Pt", "4i", 0.2532, 0, 0.374], ["Pt", "4i", 0.4974, 0, 0.7581]], "relaxed_in": "r²SCAN", "starting_structure": "a calculated one from the Alexandria database"}, "ground_state": {"method": "r²SCAN", "program": "dft", "energy_above_hull_meV_per_atom": 32, "magnetic_order": "none"}, "notes_on_the_results": {"notes": ["The plasma frequency is 4.07 eV at 2° from the normal to the bc plane, 3.77 along b and 3.32 at 2° from c, with a root mean square of 3.73. On their own k-mesh, these sums have 0.68 states per eV and atom at the Fermi level.", "The resistivity times λ is 11.8 × 10⁻¹⁶ Ω m² at 3° from the normal to the bc plane, 12.7 along b and 17.6 at 3° from c, with a harmonic mean of 13.6."]}, "run_times": {"this_property": ["r²SCAN single point with band energies, 10 runs (8 atoms, 400 k-points): from 7 s (bands at 163 k-points) to 27 s (bands at 1,242 k-points) on 16 vCPUs (AMD EPYC), summing to 2.9 min.", "BoltzTraP2, band interpolation and Boltzmann transport, 3 runs (8 atoms): from 3 s (6 bands, 163 irreducible k-points) to 9 s (6 bands, 1,363 irreducible k-points) on 4 vCPUs (AMD EPYC), summing to 18 s.", "BoltzTraP2, band interpolation and Boltzmann transport (8 atoms, 7 bands, 3,727 irreducible k-points): 51 s on 32 vCPUs (AMD EPYC).", "Together these used 75 vCPU-minutes."]}}